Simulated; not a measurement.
{"formula": "Ti3V2O9", "space_group": "C2/c", "property": "altermagnetism and spin splitting", "method": {"name": "r²SCAN+U (U = 1.4 eV on Ti and 1 eV on V)", "program": "dft", "known_error": "Its classing of a given order agreed with a second analysis for all 137 antiferromagnets in our tests, so it is as sure as the calculated order and structure."}, "notes": ["The remaining notes are on the crystal's structure and ground state.", "In our tests on oxides, the gap in r²SCAN with a U missed measured ones by 0.5 eV on average, and was about as often too wide as too narrow.", "r²SCAN+U can choose the wrong magnetic order, or give one to a crystal that really has none."], "values": {"is_altermagnet": false, "largest_spin_moment_within_a_sphere_μB": 1.42, "best_other_order_less_best_altermagnet_meV_per_magnetic_atom": -26}, "structure": {"cell": {"a": 16.96, "b": 5.032, "c": 7.075, "beta": 105.66}, "sites": [["Ti", "4a", 0, 0, 0], ["Ti", "8f", 0.2156, 0.0027, 0.076], ["V", "8f", 0.0749, 0.5004, 0.3953], ["O", "4e", 0, 0.8206, 0.25], ["O", "8f", 0.0442, 0.3402, 0.1261], ["O", "8f", 0.1082, 0.1436, 0.521], ["O", "8f", 0.1767, 0.33, 0.9332], ["O", "8f", 0.2263, 0.1734, 0.3209]], "relaxed_in": "r²SCAN+U (U = 1.4 eV on Ti and 1 eV on V)", "starting_structure": "a calculated one from the Open Quantum Materials Database"}, "ground_state": {"method": "r²SCAN+U", "program": "dft", "energy_above_hull_meV_per_atom": 14, "magnetic_order": "antiferromagnetic"}, "notes_on_the_results": {"notes": ["In the calculated order, spins are opposed in all of the V–V pairs at 2.80 Å and in all at 3.27 Å. The real crystal's pattern can be another.", "It isn't an altermagnet, since an inversion takes one spin's atoms to the other's, which makes the two spins' bands the same at every k-point. Of the orders that were searched, the best altermagnet lies 26 meV per V higher. That compares the best order of each sort on the structure and k-points of the search's rougher runs, and so leaves out what each gains by relaxing."]}}